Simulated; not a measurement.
{"material": "amorphous Al₈₀Sc₁₂La₈ oxide", "family": "amorphous high-κ oxides", "design": {"base": "Al", "second": "La", "second_percent": 8, "third": "Sc", "third_percent": 12, "fourth": null, "fourth_percent": 0, "nitrogen": 0}, "nominal_atomic_percent": {"Al": 32.0, "La": 3.2, "O": 60.0, "Sc": 4.8}, "method": "One cell of this glass, which learned potentials quenched from the melt and DFT then relaxed. One cell's values scatter about the glass's. Springs kept the hot anions from pairing. So fast a quench leaves more disorder than a real glass has, and the composition may really crystallise or unmix. VASP then calculated the cells in r²SCAN+rVV10 at one k-point, without spin. A cell counts as relaxed if no force is over 0.15 eV/Å. A learned potential proposes how the ions follow a strain or a field, and directions in which it slides are pinned. That can leave one cell's modulus a fifth too high. The moduli are Voigt's averages, an upper bound. Neighbours are counted within 1.32 times the cation's usual distance to its three nearest anions, and their means are over the cations. The mean bond length averages each kind of bond's median. The formation energy is from the elements' crystals and molecules, whose runs had their own cutoff and k-meshes, with no correction. The electrons' responses are plain r²SCAN's. The spectrum is of independent electrons on a finer mesh, with the empty bands raised by HSE06's shift. Tauc's line is fitted where α is 30,000 to 200,000 per cm, and no gap is given where it ends well below the cells' lowest transitions. The index is at 633 nm, from ε∞ in a finite field, with that spectrum's dispersion.", "check_against_measurements": {"summary": "Against measurements on dense films and bulk glasses of oxides and oxynitrides, this method's mean error, and its root-mean-square error in a change, were: density 1% low and 5% (45 cases); Young's modulus 18% low and 21% (29 cases); index 1% high and 3% (34 cases); dielectric constant κ 3% low and 37% (76 cases); Tauc gap 13% low and 23% (31 cases, and 1 with no value). Over amorphous materials of all sorts, they were 1% high and 2% for 50 bond lengths, and 1% high and 13% for 53 coordination numbers. No formation energy or thermal conductivity was compared.", "properties": {"density": {"bar": "met", "least_change_taken_as_resolved": "12%"}, "Young's modulus": {"bar": "missed, with an error in a change of 21% (23% among films), against a bar of 11% and 64% for predicting no change", "least_change_taken_as_resolved": "26%"}, "refractive index": {"bar": "missed, with an error in a change of 4.1% among films, against a bar of 3.5% and 19% for predicting no change", "least_change_taken_as_resolved": "7%"}, "dielectric constant κ": {"bar": "missed, with an error in a change of 37% (45% among films), against a bar of 15% and 90% for predicting no change", "least_change_taken_as_resolved": "57%"}, "Tauc gap": {"bar": "missed, with an error in a change of 23%, against a bar of 9% and 39% for predicting no change", "least_change_taken_as_resolved": "26%"}, "mean bond length": {"bar": "missed, with an error in a change of 2.7% among films, against a bar of 2% and 22% for predicting no change", "least_change_taken_as_resolved": "4%"}, "mean coordination number": {"bar": "missed, with an error in a change of 13% (15% among films), against a bar of 10% and 69% for predicting no change", "least_change_taken_as_resolved": "17%"}}}, "atoms_in_the_cell": {"Al": 32, "La": 3, "O": 60, "Sc": 5}, "density_g_per_cm3": 3.394, "youngs_modulus_gpa": 139.342, "mean_coordination": 4.625, "mean_bond_length_angstrom": 1.904, "formation_energy_ev_per_atom": -3.344, "bulk_modulus_gpa": 107.902, "shear_modulus_gpa": 54.228, "failures": [], "structure_from_the_learned_potential": {"cubic_cell_side_angstrom": 10.662, "positions_angstrom": {"Al": [[4.445, 10.326, 10.066], [0.976, 2.637, 0.99], [5.098, 0.813, 6.128], [0.976, 8.166, 9.347], [4.344, 9.68, 2.201], [5.174, 3.691, 7.049], [3.052, 4.601, 2.53], [0.887, 2.338, 8.47], [7.552, 5.437, 2.927], [1.317, 7.403, 6.395], [2.562, 7.859, 3.474], [5.969, 3.396, 1.623], [8.579, 2.603, 0.227], [8.653, 9.008, 2.721], [5.819, 7.515, 3.792], [10.469, 4.732, 2.199], [10.569, 9.307, 4.668], [6.508, 0.468, 1.425], [8.878, 3.65, 7.776], [4.251, 1.918, 3.438], [1.96, 6.574, 0.717], [6.819, 2.941, 4.616], [7.065, 5.838, 6.097], [9.749, 6.384, 4.735], [9.386, 6.627, 0.396], [5.15, 6.093, 0.954], [9.894, 10.416, 9.531], [6.883, 5.013, 9.451], [9.091, 1.264, 5.614], [3.847, 5.754, 5.432], [7.52, 9.169, 5.649], [2.428, 0.189, 4.63]], "La": [[1.348, 3.382, 5.498], [7.044, 0.685, 8.549], [4.217, 7.763, 8.368]], "O": [[3.347, 9.995, 8.723], [6.542, 4.079, 5.921], [3.621, 10.591, 5.896], [8.601, 9.276, 8.977], [5.344, 1.985, 4.793], [9.494, 7.961, 4.046], [3.783, 4.153, 6.063], [8.045, 5.825, 4.567], [8.216, 5.277, 7.45], [2.674, 9.838, 3.234], [6.721, 3.922, 3.141], [1.24, 8.588, 7.675], [8.658, 8.072, 1.199], [8.803, 5.43, 1.751], [1.369, 2.825, 10.036], [5.595, 0.931, 10.501], [8.444, 2.096, 7.029], [10.59, 5.087, 3.928], [7.072, 8.718, 3.967], [6.001, 4.625, 0.392], [0.837, 1.103, 1.725], [1.783, 7.81, 1.926], [3.36, 9.94, 0.75], [2.372, 7.249, 9.835], [7.887, 6.456, 9.859], [0.481, 9.495, 10.391], [3.444, 5.676, 1.195], [5.597, 4.965, 8.235], [4.323, 8.154, 3.221], [5.053, 0.645, 2.565], [8.926, 1.063, 10.183], [8.09, 10.643, 2.155], [8.049, 1.794, 4.287], [2.077, 2.011, 7.211], [9.873, 3.079, 1.399], [10.285, 7.082, 9.496], [5.35, 7.144, 10.31], [1.039, 10.374, 5.54], [6.433, 10.359, 6.357], [10.366, 6.668, 6.395], [8.087, 3.599, 9.471], [10.342, 9.938, 3.001], [2.904, 6.702, 6.559], [10.604, 3.582, 7.629], [5.304, 1.979, 7.457], [0.361, 5.84, 0.903], [0.247, 0.651, 8.401], [1.519, 3.856, 2.188], [5.468, 6.511, 5.258], [7.496, 7.634, 6.595], [5.936, 9.367, 1.275], [3.021, 5.798, 3.855], [4.318, 3.332, 2.356], [9.073, 10.099, 5.573], [5.784, 9.38, 9.177], [7.179, 2.224, 1.247], [10.472, 1.871, 4.663], [2.666, 1.836, 4.087], [6.157, 6.425, 2.416], [1.334, 7.984, 4.738]], "Sc": [[1.979, 10.633, 7.399], [1.396, 9.886, 1.511], [6.997, 8.377, 10.486], [8.945, 7.176, 8.022], [9.66, 1.223, 2.836]]}}, "structure_relaxed_by_dft": {"cubic_cell_side_angstrom": 10.644, "positions_angstrom": {"Al": [[4.433, 10.305, 10.043], [0.983, 2.63, 0.987], [5.076, 0.816, 6.125], [0.979, 8.157, 9.328], [4.331, 9.663, 2.2], [5.154, 3.689, 7.04], [3.049, 4.591, 2.524], [0.898, 2.343, 8.447], [7.537, 5.423, 2.926], [1.315, 7.395, 6.387], [2.547, 7.845, 3.466], [5.957, 3.38, 1.617], [8.562, 2.606, 0.225], [8.633, 8.983, 2.719], [5.806, 7.508, 3.785], [10.448, 4.719, 2.192], [10.547, 9.283, 4.661], [6.502, 0.46, 1.434], [8.861, 3.648, 7.764], [4.238, 1.916, 3.434], [1.959, 6.559, 0.709], [6.808, 2.929, 4.612], [7.046, 5.826, 6.094], [9.725, 6.371, 4.727], [9.374, 6.605, 0.394], [5.145, 6.083, 0.957], [9.881, 10.407, 9.506], [6.859, 5.014, 9.443], [9.082, 1.255, 5.609], [3.841, 5.75, 5.419], [7.497, 9.155, 5.646], [2.405, 0.197, 4.616]], "La": [[1.337, 3.391, 5.483], [7.031, 0.684, 8.537], [4.234, 7.731, 8.356]], "O": [[3.345, 9.98, 8.697], [6.524, 4.068, 5.912], [3.611, 10.566, 5.869], [8.587, 9.273, 8.956], [5.332, 1.976, 4.787], [9.477, 7.942, 4.031], [3.768, 4.148, 6.047], [8.025, 5.817, 4.565], [8.21, 5.27, 7.424], [2.665, 9.825, 3.225], [6.709, 3.908, 3.136], [1.211, 8.583, 7.658], [8.647, 8.05, 1.197], [8.784, 5.41, 1.744], [1.384, 2.815, 10.015], [5.602, 0.915, 10.487], [8.433, 2.091, 7.02], [10.561, 5.066, 3.924], [7.058, 8.706, 3.963], [5.993, 4.615, 0.392], [0.831, 1.099, 1.72], [1.772, 7.793, 1.917], [3.353, 9.916, 0.744], [2.379, 7.248, 9.818], [7.888, 6.437, 9.839], [0.48, 9.485, 10.367], [3.444, 5.674, 1.198], [5.59, 4.985, 8.205], [4.305, 8.136, 3.214], [5.042, 0.646, 2.559], [8.918, 1.067, 10.17], [8.077, 10.612, 2.152], [8.036, 1.779, 4.283], [2.08, 2.005, 7.185], [9.86, 3.076, 1.387], [10.272, 7.072, 9.485], [5.375, 7.11, 10.278], [1.027, 10.352, 5.531], [6.413, 10.344, 6.352], [10.346, 6.664, 6.38], [8.065, 3.596, 9.451], [10.327, 9.921, 2.997], [2.904, 6.702, 6.547], [10.589, 3.587, 7.62], [5.281, 1.979, 7.455], [0.364, 5.822, 0.897], [0.249, 0.663, 8.378], [1.515, 3.85, 2.183], [5.455, 6.506, 5.252], [7.468, 7.621, 6.594], [5.923, 9.339, 1.283], [3.006, 5.785, 3.849], [4.311, 3.328, 2.351], [9.055, 10.07, 5.57], [5.773, 9.358, 9.166], [7.177, 2.215, 1.251], [10.459, 1.865, 4.659], [2.653, 1.845, 4.08], [6.149, 6.417, 2.414], [1.326, 7.972, 4.729]], "Sc": [[1.975, 10.612, 7.379], [1.387, 9.867, 1.509], [7.001, 8.368, 10.475], [8.934, 7.164, 8.011], [9.639, 1.218, 2.829]]}}, "run_times": ["melt and quench on the learned potential PET-MAD-S 1.6 (with VASP's single points, to correct its pressure), 6 runs (100 atoms): 5,769 to 7,380 s each on 4 vCPUs (AMD EPYC).", "r²SCAN+rVV10 relaxation in VASP, 6 runs (100 atoms): 252 to 2,231 s each on 16 vCPUs (AMD EPYC, Intel Xeon).", "r²SCAN response to a field in VASP, 4 runs (100 atoms): 894 to 1,821 s each on 16 vCPUs (AMD EPYC, Intel Xeon).", "r²SCAN+rVV10 force constants in VASP, 4 runs (100 atoms): 714 to 1,016 s each on 16 vCPUs (AMD EPYC).", "r²SCAN+rVV10 elastic constants in VASP, 6 runs (100 atoms): 773 to 1,970 s each on 16 vCPUs (AMD EPYC, Intel Xeon).", "HSE06 levels in VASP, 4 runs (100 atoms): 121 to 215 s each on 16 vCPUs (AMD EPYC, Intel Xeon).", "r²SCAN optical spectrum in VASP, 4 runs (100 atoms): 420 to 864 s each on 16 vCPUs (AMD EPYC, Intel Xeon)."]}